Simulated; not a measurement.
{"formula": "C10H4S4", "space_group": "C222_1", "property": "Bader charges", "method": {"name": "r²SCAN+rVV10, with Bader's analysis of the density", "program": "our DFT code", "known_error": "In our tests on over 100 crystals, our DFT code's and VASP's mean charges of an element differed by 0.01 e in the median, and by about 0.3 e at most, in perchlorates, where our DFT code's match a calculation with all the electrons."}, "notes": ["Sites are numbered by element in the order of the structure's list, and are given only where an element's atoms differ by 0.05 e or more.", "A Bader charge is not an oxidation state: in a salt it's usually smaller, and in an alloy it also counts how the atoms share the space.", "Our own script averages the atoms' charges, and gives any maximum of the density on a bond between two like atoms of a non-metal or metalloid to those atoms.", "The remaining notes are on the crystal's structure and ground state.", "In a crystal of molecules, the gap in r²SCAN+rVV10 was typically 35 to 45% narrower than by G₀W₀ in our tests."], "values": {"mean_charges_e": {"C": -0.16, "H": 0.1, "S": 0.3}, "charges_of_unlike_sites_e": {"C1": -0.41, "C2": 0.06, "C3": -0.26, "C4": 0.05, "C5": -0.43, "C6": 0.01}, "mean_basin_volumes_Å3": {"C": 10.8, "H": 6.1, "S": 25.1}}, "structure": {"cell": {"a": 4.732, "b": 13.758, "c": 14.312}, "sites": [["C", "4b", 0, 0.0109, 0.25], ["C", "4b", 0, 0.1118, 0.25], ["C", "8c", 0.0153, 0.2655, 0.5819], ["C", "8c", 0.1897, 0.1491, 0.1812], ["C", "8c", 0.1821, 0.426, 0.6313], ["C", "8c", 0.2122, 0.2583, 0.6513], ["H", "8c", 0.095, 0.208, 0.954], ["H", "8c", 0.2154, 0.3104, 0.1795], ["S", "8c", 0.0555, 0.3844, 0.9499], ["S", "8c", 0.2127, 0.041, 0.835]], "relaxed_in": "r²SCAN+rVV10", "starting_structure": "a measured one from the Crystallography Open Database"}, "ground_state": {"method": "r²SCAN+rVV10", "program": "our DFT code", "energy_above_hull_meV_per_atom": 250, "magnetic_order": "none"}, "run_times": {"this_property": ["Our DFT code, r²SCAN+rVV10 single point with Bader charges (36 atoms, 80 k-points): 19 s on 16 vCPUs (AMD EPYC)."]}}